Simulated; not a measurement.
{"formula": "Mn2Pd8Al", "space_group": "C2/m", "property": "orbital make-up of the electronic states", "method": {"name": "r²SCAN, with Löwdin's projections of the states", "program": "our DFT code", "known_error": "In our tests on 61 crystals, our DFT code and VASP agreed within 0.05 eV on a centre and 1 point on a share nine times in ten, but another choice of orbitals often changes a share by 10 to 60% of itself, and typically moves a centre by 0.1 eV, or by 0.3 for an early metal's d and 0.7 for a metal's p."}, "notes": ["Our DFT code projects the states on free atoms' orbitals, made orthogonal by Löwdin's method, and our own script averages over energy, so counts and shares are approximate.", "A shell's centre is the mean energy of the middle 80% of its filled states, over all its element's atoms, and its marks are the means around their 10% and 90% points. Its count includes its share of the bonds, so a formally empty shell has one too.", "Energies are from the Fermi level, and states are counted down to −12 eV, or −17 for Al 3p. A shell may have gaps between its marks, so its centre is a mean and needn't be a level. Weight in a distant band can pull a mark far out, and the centre too.", "Densities of states are of both spins, and are converged to about 5%, except beside narrow peaks and in dips. Those at the Fermi level are averaged over about 0.1 eV, so beside a steep edge they take in its tail.", "The rest of the states lies in shells that aren't named, such as most elements' outer s, or in no orbital, as between the atoms. Most metals' empty p shells aren't projected on, so their neighbours' counts and shares take in part of that weight.", "The remaining notes are on the crystal's structure and ground state.", "r²SCAN can give a metal moments that are too large, or that the real one lacks, and can choose the wrong order."], "values": {"filled_shells": {"Mn 3d": {"electrons_per_atom": 5.4, "centre_eV": -3.2, "lower_mark_eV": -4.8, "upper_mark_eV": -1.3}, "Pd 4d": {"electrons_per_atom": 9.4, "centre_eV": -2.8, "lower_mark_eV": -4.8, "upper_mark_eV": -0.9}, "Al 3p": {"electrons_per_atom": 2.0, "centre_eV": -3.86, "lower_mark_eV": -5.7, "upper_mark_eV": -1.1}}, "states_at_the_fermi_level_per_eV_per_atom": 0.3, "mean_states_per_eV_per_atom_in_ranges_from_the_fermi_level": {"−1.5 to 0 eV": 1.21, "−0.3 to 0 eV": 0.49, "0 to 0.3 eV": 0.32, "0 to 1.5 eV": 0.39}, "shares_at_the_fermi_level_percent": {"Pd 4d": 55, "Al 3p": 10, "Mn 3d": 8, "the rest": 28}, "states_at_the_fermi_level_per_eV_per_atom_of_its_element": {"Mn 3d": 0.13, "Pd 4d": 0.23, "Al 3p": 0.32}}, "structure": {"cell": {"a": 13.855, "b": 3.997, "c": 6.066, "beta": 105}, "sites": [["Mn", "4i", 0.2767, 0, 0.3537], ["Pd", "4i", 0.0948, 0, 0.4537], ["Pd", "4i", 0.1774, 0, 0.9161], ["Pd", "4i", 0.3571, 0, 0.8078], ["Pd", "4i", 0.4584, 0, 0.2656], ["Al", "2a", 0, 0, 0]], "relaxed_in": "r²SCAN", "starting_structure": "a calculated one from the Alexandria database"}, "ground_state": {"method": "r²SCAN", "program": "our DFT code", "energy_above_hull_meV_per_atom": 27, "magnetic_order": "antiferromagnetic"}, "notes_on_the_results": {"notes": ["Within 1.5 eV of the Fermi level the density of states, per eV and atom and averaged over about 0.1 eV, is highest (1.95) at −1.45 eV. Within 1.5 eV of the Fermi level it is lowest (0.30) at the Fermi level."]}, "run_times": {"this_property": ["Our DFT code, r²SCAN single point with density of states (11 atoms, 486 k-points, 3,179-point k-mesh for the density of states, spin-polarised): 7.3 min on 16 vCPUs (Intel Xeon)."]}}